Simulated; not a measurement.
{"formula": "Sc0.375Y0.625AlO3", "space_group": "Pnma", "property": "random alloy", "of": {"alloy": "Sc1-xYxAlO3", "x": 0.625}, "method": {"name": "r²SCAN on a special quasirandom cell of 120 atoms, at 0 K and without the entropy of mixing; the gap is HSE06's without spin–orbit coupling, self-consistent on one k-point, plus what a dense mesh adds in the end members, and with degenerate band edges averaged", "program": "The DFT code, and icet 4.0 for the arrangement"}, "notes": ["The formation energy is relative to hcp Y (ferromagnetic in r²SCAN, unlike the real metal; the moments lower that metal by about 40 meV per Y atom), hcp Sc (ferromagnetic in r²SCAN, unlike the real metal; the moments lower that metal by about 40 meV per Sc atom), fcc Al and O₂ molecules.", "Coordinates of k are in the reciprocal axes of the conventional cell."], "caution": "Some of these results are doubtful; see the notes after them.", "structure": {"cell": {"a": 5.299, "b": 7.318, "c": 5.091}, "sites": [[{"Sc": 0.375, "Y": 0.625}, "4c", 0.0601, 0.25, 0.4839], ["Al", "4a", 0, 0, 0], ["O", "4c", 0.4697, 0.25, 0.5985], ["O", "8d", 0.2019, 0.5515, 0.7007]], "relaxed_in": "r²SCAN", "starting_structure": "one between the relaxed ScAlO3 and YAlO3, both begun in the structure of ScAlO3, which is a measured one from the Crystallography Open Database"}, "values": {"band_gap_eV": 6.53, "band_gap_with_spin_orbit_eV": 6.52, "gap_type": null, "bowing_at_this_x_eV": null, "end_members_gaps_in_this_structure_eV": {"ScAlO3": 6.57, "YAlO3": 7.36}, "mixing_energy_meV_per_atom": 16.8, "interaction_parameter_eV_per_shared_site": 0.358, "formation_energy_eV_per_atom": -3.595, "density_g_per_cm3": 4.96, "volume_Å3_per_atom": 9.87, "volume_above_vegards_law_percent": 0.4}, "ground_state": {"method": "r²SCAN", "program": "dft", "energy_above_hull_meV_per_atom": 40}, "notes_on_the_results": {"notes": ["The conduction bottom has only 29% of its weight at zone-boundary point k = (0, 0.5, 0.5), unlike an end member's, so the gap counts as neither direct nor indirect. It may be narrower in a larger cell.", "The bowing has no value, since a band edge is unlike the end members'. Taken as they stand, the gaps would give 3.02 eV.", "That figure is of the gap from Γ to zone-boundary point k = (0, 0.5, 0.5), which is 6.59 eV in ScAlO3 and 7.63 in YAlO3.", "Among measured and predicted phases the hull is of Y3Al5O12 (Ia-3d), Sc2O3 (Ia-3) and Y3Sc2Al3O12 (Ia-3d), and lies 23 meV per atom below the end members in this structure, from which the mixing energy is taken.", "The structure is the supercell's average, in ScAlO3's symmetry, and the atoms lie up to 0.15 Å from its sites. A learned potential took the relaxation's first steps, and DFT finished it."], "on_the_method": {"known_error": "In our tests on 19 crystals other than halides to which it gave over 6 eV, HSE06 missed the measured gap, mostly an edge of absorption, by 0.65 eV on average, and was usually too narrow."}}, "run_times": {"this_property": ["r²SCAN single point, 2 runs (20 atoms): 8 s (216 k-points) and 9 s (72 k-points, spin-polarised) on 4 vCPUs (AMD EPYC).", "r²SCAN relaxation (20 atoms, 72 k-points, 5 steps): 8 s on 4 vCPUs (AMD EPYC 9R45).", "r²SCAN single point with band energies, 2 runs (20 atoms, 72 k-points): 10 s (bands at 30 k-points) and 27 s (bands at 91 k-points) on 4 vCPUs (Intel Xeon).", "The learned potential PET-MAD, first guess at the structure, which DFT may not use (20 atoms): 14 s on 4 vCPUs (Intel Xeon).", "r²SCAN single point, 5 runs (20 atoms): from 11 s (48 k-points) to 27 s (200 k-points) on 4 vCPUs (Intel Xeon), summing to 94 s.", "r²SCAN relaxation, 2 runs (5 steps): 9 s (20 atoms, 54 k-points) and 47 s (120 atoms, 2×2×2 k-mesh) on 16 vCPUs (Intel Xeon).", "r²SCAN relaxation (20 atoms, 36 k-points, 5 steps): 18 s on 4 vCPUs (Intel Xeon).", "r²SCAN single point with band energies, 2 runs: 19 s (20 atoms, 54 k-points, bands at 80 k-points) and 34 s (120 atoms, 1 k-point, bands at 8 k-points) on 16 vCPUs (Intel Xeon).", "r²SCAN single point with band energies, 3 runs (20 atoms): from 9 s (6 k-points, bands at 9 k-points) to 14 s (54 k-points, bands at 12 k-points) on 4 vCPUs (Intel Xeon), summing to 33 s.", "The learned potential PET-MAD, relaxations of the shaken end members, with the choice of their supercell (120 atoms): 38 s on 4 vCPUs (Intel Xeon).", "HSE06 single point with band energies, 4 runs (20 atoms, bands at 9 k-points): from 19 s (36 k-points) to 44 s (24 k-points) on 16 vCPUs (Intel Xeon), summing to 1.8 min.", "icet and the learned potential PET-MAD, search for a special quasirandom structure, and its relaxation to start DFT from (120 atoms): 51 s on 4 vCPUs (Intel Xeon).", "r²SCAN+SOC single point with band energies, 2 runs (20 atoms, 6 k-points, bands at 9 k-points): 5 to 18 s each on 16 vCPUs (Intel Xeon).", "HSE06 single point with unfolded bands (120 atoms, 1 k-point, bands at 8 k-points): 47 min on 16 vCPUs (Intel Xeon).", "Together these used 14 vCPU-hours.", "Its runs, timed or not, include those on its pure end members."]}}